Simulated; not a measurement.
{"material": "Bi(0001) on W₂B(101) (CuAl₂ structure)", "family": "metal films on borides", "design": {"metal": "Bi(0001)", "substrate": "W2B(101)"}, "interface": "Bi(0001) on W₂B(101) (CuAl₂ structure)", "metal_structure": "α-arsenic", "model": "A clean film on a clean face, at 0 K. It is strained to a common cell with at least six of its atoms to a layer, and never to a smaller one or a multiple of that, even where the two lattices match, so it usually meets the face at many different sites. The work of adhesion is the work to part them, or twice the metal's surface energy if that is less. The contact angle follows from it by the Young–Dupré equation.", "method": "r²SCAN+rVV10 with PAW at 450 eV, in the DFT code. The learned potential PET-MAD searched for the face's reconstruction and the film's placing, and DFT relaxed the lowest that it found, with the ceramic's lower half held and the film's outer layers rigid. There is no dipole correction. Each material's crystal and surface energy, and an insulator's band edges, were calculated once beforehand, and aren't among this design's timed runs.", "check_against_measurements": {"summary": "The work of adhesion was compared with published wetting, mostly read at second hand (Samsonov 1973, Passerone 2006 and 2007, and others). Nearly all is of liquid drops, whose works were divided by 0.78, the median ratio of the liquids' measured tensions to the calculated surface energies. On 18 pairs, changes were 1.21 J/m² off, against 1.36 for predicting none. All 18 were calculated to wet fully, though 13 were measured at over 90°, perhaps on oxidised faces. Each value is then twice the metal's surface energy, whatever the substrate. With one disputed pair, Cu on TiB₂, the method is no better than predicting no change. The height is unchecked. Those pairs are all on TiB₂, ZrB₂ and HfB₂, so the other borides are unchecked, as are films of Sb, Bi and compounds.", "properties": {"work of adhesion": {"bar": "missed, with an error in a change of 1.21 J/m² where at most 0.45 was allowed, and 55% of signs right where 80% were needed", "least_change_taken_as_resolved": "1.3 J/m²"}}}, "warnings": ["There is no spin–orbit coupling, which weakens the bonds of metallic bismuth, and lowers the conduction edge of a compound of lead or bismuth."], "caution": "Some of these results are doubtful; see the notes after them.", "work_of_adhesion_J_per_m2": 0.62, "work_to_part_J_per_m2": 2.02, "work_to_part_before_sides_relax_J_per_m2": 3.21, "work_to_part_by_PET_MAD_J_per_m2": 1.64, "given_back_as_sides_relax_J_per_m2": {"film": 1.0, "ceramic": 0.19}, "contact_angle_degrees": 0, "metal_surface_energy_J_per_m2": 0.31, "ceramic_surface_energy_mean_of_both_faces_J_per_m2": 3.9, "first_layer_above_highest_ceramic_atom_angstrom": 1.77, "first_layer_to_nearest_ceramic_atom": {"Bi–W": {"least_angstrom": 2.8, "mean_angstrom": 2.89, "film_atoms": 6, "film_atoms_near_the_least": 6, "near_means_within_angstrom": 0.35}, "Bi–B": {"least_angstrom": 2.49, "mean_angstrom": 2.86, "film_atoms": 6, "film_atoms_near_the_least": 4, "near_means_within_angstrom": 0.35}}, "in_the_top_angstrom_of_a_cell_of_the_bare_face": "2 W and 1 B", "area_angstrom2": 101.4, "film_principal_strains": [0.0108, -0.0556], "angle_as_laid_between_film_shortest_in_plane_bond_and_face_shortest_repeat_degrees": 19.4, "k_mesh": [3, 3, 1], "crystals": ["W₂B is indexed in I4/mcm, with a = 5.551 Å, c = 4.748 Å, as DFT relaxed it. It started from the Crystallography Open Database's entry 1511333, which PET-MAD relaxed first.", "Bi is indexed in R-3m, with a = 4.521 Å, c = 12.034 Å, as DFT relaxed it. It started from the Crystallography Open Database's entry 9009658, which PET-MAD relaxed first."], "structure_relaxed_by_PET_MAD": {"cell_angstrom": [[2.13, 8.839, 0.0], [-10.403, 4.42, 0.0], [0.0, 0.0, 33.592]], "elements": ["W", "W", "W", "W", "W", "B", "B", "B", "B", "B", "W", "W", "W", "W", "W", "W", "W", "W", "W", "W", "B", "B", "B", "B", "B", "W", "W", "W", "W", "W", "W", "W", "W", "W", "W", "B", "B", "B", "B", "B", "W", "W", "W", "W", "W", "W", "W", "W", "W", "W", "B", "B", "B", "B", "B", "W", "W", "W", "W", "W", "W", "W", "W", "W", "W", "B", "B", "B", "B", "B", "W", "W", "W", "W", "W", "W", "W", "W", "W", "W", "B", "B", "B", "B", "B", "W", "W", "W", "W", "W", "Bi", "Bi", "Bi", "Bi", "Bi", "Bi", "Bi", "Bi", "Bi", "Bi", "Bi", "Bi", "Bi", "Bi", "Bi", "Bi", "Bi", "Bi", "Bi", "Bi", "Bi", "Bi", "Bi", "Bi", "Bi", "Bi", "Bi", "Bi", "Bi", "Bi", "Bi", "Bi", "Bi", "Bi", "Bi", "Bi"], "positions_angstrom": [[-3.309, 8.253, 5.5], [-6.668, 3.834, 5.5], [-7.897, 8.253, 5.5], [1.278, 8.253, 5.5], [-2.08, 3.834, 5.5], [-5.526, 7.701, 5.567], [-6.755, 12.121, 5.567], [0.29, 3.282, 5.567], [-0.939, 7.701, 5.567], [-4.297, 3.282, 5.567], [-4.447, 5.588, 5.92], [-5.675, 10.007, 5.92], [-9.034, 5.588, 5.92], [0.141, 5.588, 5.92], [-1.088, 10.007, 5.92], [-2.14, 6.293, 7.037], [-3.369, 10.713, 7.037], [-6.728, 6.293, 7.037], [-7.956, 10.713, 7.037], [-0.912, 1.873, 7.037], [-6.781, 8.662, 7.468], [-8.009, 13.082, 7.468], [-0.965, 4.243, 7.468], [-2.193, 8.662, 7.468], [-5.552, 4.243, 7.468], [-4.476, 8.066, 7.722], [-7.834, 3.646, 7.722], [-9.063, 8.066, 7.722], [0.112, 8.066, 7.722], [-3.247, 3.646, 7.722], [-4.463, 5.702, 8.917], [-5.691, 10.122, 8.917], [-9.05, 5.702, 8.917], [0.125, 5.702, 8.917], [-1.104, 10.122, 8.917], [-2.171, 5.136, 9.205], [-3.4, 9.555, 9.205], [-6.758, 5.136, 9.205], [-7.987, 9.555, 9.205], [-0.942, 0.716, 9.205], [-2.247, 7.495, 9.494], [-5.606, 3.076, 9.494], [-6.834, 7.495, 9.494], [-8.063, 11.915, 9.494], [-1.018, 3.076, 9.494], [-4.549, 8.107, 10.75], [-7.901, 3.689, 10.741], [-9.137, 8.098, 10.742], [0.035, 8.11, 10.751], [-3.318, 3.687, 10.743], [-3.356, 6.03, 10.99], [-4.591, 10.456, 11.001], [-7.939, 6.019, 10.972], [1.235, 6.026, 10.967], [-2.14, 1.608, 11.001], [-5.66, 5.498, 11.332], [-6.884, 9.902, 11.319], [0.153, 1.085, 11.331], [-1.077, 5.499, 11.325], [-2.312, 9.908, 11.326], [-2.363, 7.546, 12.534], [-5.69, 3.129, 12.524], [-6.957, 7.535, 12.524], [-8.165, 11.972, 12.492], [-1.124, 3.123, 12.51], [-4.71, 7.018, 12.919], [-5.892, 11.434, 12.843], [-9.279, 7.036, 12.948], [-0.125, 7.016, 12.893], [-3.452, 2.578, 12.882], [-3.447, 4.947, 13.143], [-4.632, 9.375, 13.156], [-8.025, 4.958, 13.138], [1.146, 4.972, 13.107], [-0.11, 9.356, 13.165], [-5.742, 5.535, 14.445], [-6.979, 9.973, 14.343], [0.087, 1.11, 14.4], [-1.182, 5.526, 14.384], [-2.356, 9.94, 14.474], [-5.738, 7.868, 14.373], [-6.993, 12.257, 14.468], [0.097, 3.449, 14.365], [-1.168, 7.784, 14.511], [-4.532, 3.407, 14.548], [-3.501, 7.316, 14.886], [-6.839, 2.879, 14.815], [-8.072, 7.46, 14.936], [1.12, 7.315, 14.79], [-2.232, 2.913, 14.839], [-5.886, 7.412, 16.901], [-8.479, 9.95, 16.848], [-10.267, 13.791, 16.549], [-4.212, 10.926, 17.55], [-6.011, 13.76, 16.399], [-13.823, 9.301, 16.484], [-13.051, 12.851, 17.351], [-6.64, 10.487, 19.389], [-7.163, 13.428, 19.614], [-12.732, 16.893, 19.348], [-4.313, 14.635, 19.824], [-10.497, 7.529, 16.914], [-3.113, 5.425, 22.468], [-6.226, 8.372, 22.468], [-9.339, 11.318, 22.468], [-2.048, 9.845, 22.468], [-5.161, 12.791, 22.468], [-8.274, 15.738, 22.468], [-3.796, 7.881, 24.08], [-6.909, 10.827, 24.08], [-10.022, 13.773, 24.08], [-2.731, 12.3, 24.08], [-5.844, 15.247, 24.08], [-11.086, 9.354, 24.08], [-11.769, 11.809, 26.479], [-4.478, 10.336, 26.479], [-7.591, 13.282, 26.479], [-10.704, 16.229, 26.479], [-3.414, 14.756, 26.479], [-8.656, 8.863, 26.479], [-3.113, 5.425, 28.092], [-6.226, 8.372, 28.092], [-9.339, 11.318, 28.092], [-2.048, 9.845, 28.092], [-5.161, 12.791, 28.092], [-8.274, 15.738, 28.092]]}, "structure_relaxed_by_DFT": {"cell_angstrom": [[2.13, 8.839, 0.0], [-10.403, 4.42, 0.0], [0.0, 0.0, 33.592]], "elements": ["W", "W", "W", "W", "W", "B", "B", "B", "B", "B", "W", "W", "W", "W", "W", "W", "W", "W", "W", "W", "B", "B", "B", "B", "B", "W", "W", "W", "W", "W", "W", "W", "W", "W", "W", "B", "B", "B", "B", "B", "W", "W", "W", "W", "W", "W", "W", "W", "W", "W", "B", "B", "B", "B", "B", "W", "W", "W", "W", "W", "W", "W", "W", "W", "W", "B", "B", "B", "B", "B", "W", "W", "W", "W", "W", "W", "W", "W", "W", "W", "B", "B", "B", "B", "B", "W", "W", "W", "W", "W", "Bi", "Bi", "Bi", "Bi", "Bi", "Bi", "Bi", "Bi", "Bi", "Bi", "Bi", "Bi", "Bi", "Bi", "Bi", "Bi", "Bi", "Bi", "Bi", "Bi", "Bi", "Bi", "Bi", "Bi", "Bi", "Bi", "Bi", "Bi", "Bi", "Bi", "Bi", "Bi", "Bi", "Bi", "Bi", "Bi"], "positions_angstrom": [[-3.309, 8.253, 5.5], [-6.668, 3.834, 5.5], [-7.897, 8.253, 5.5], [1.278, 8.253, 5.5], [-2.08, 3.834, 5.5], [-5.526, 7.701, 5.567], [-6.755, 12.121, 5.567], [0.29, 3.282, 5.567], [-0.939, 7.701, 5.567], [-4.297, 3.282, 5.567], [-4.447, 5.588, 5.92], [-5.675, 10.007, 5.92], [-9.034, 5.588, 5.92], [0.141, 5.588, 5.92], [-1.088, 10.007, 5.92], [-2.14, 6.293, 7.037], [-3.369, 10.713, 7.037], [-6.728, 6.293, 7.037], [-7.956, 10.713, 7.037], [-0.912, 1.873, 7.037], [-6.781, 8.662, 7.468], [-8.009, 13.082, 7.468], [-0.965, 4.243, 7.468], [-2.193, 8.662, 7.468], [-5.552, 4.243, 7.468], [-4.476, 8.066, 7.722], [-7.834, 3.646, 7.722], [-9.063, 8.066, 7.722], [0.112, 8.066, 7.722], [-3.247, 3.646, 7.722], [-4.463, 5.702, 8.917], [-5.691, 10.122, 8.917], [-9.05, 5.702, 8.917], [0.125, 5.702, 8.917], [-1.104, 10.122, 8.917], [-2.171, 5.136, 9.205], [-3.4, 9.555, 9.205], [-6.758, 5.136, 9.205], [-7.987, 9.555, 9.205], [-0.942, 0.716, 9.205], [-2.247, 7.495, 9.494], [-5.606, 3.076, 9.494], [-6.834, 7.495, 9.494], [-8.063, 11.915, 9.494], [-1.018, 3.076, 9.494], [-4.551, 8.112, 10.75], [-7.903, 3.687, 10.738], [-9.136, 8.104, 10.752], [0.037, 8.112, 10.737], [-3.315, 3.686, 10.748], [-3.355, 6.02, 10.961], [-4.584, 10.448, 10.976], [-7.937, 6.013, 10.946], [1.236, 6.024, 10.95], [-2.132, 1.601, 10.965], [-5.665, 5.518, 11.33], [-6.892, 9.931, 11.313], [0.146, 1.112, 11.328], [-1.076, 5.515, 11.319], [-2.312, 9.93, 11.321], [-2.372, 7.547, 12.497], [-5.692, 3.134, 12.497], [-6.965, 7.545, 12.5], [-8.171, 11.977, 12.467], [-1.142, 3.125, 12.496], [-4.708, 7.042, 12.916], [-5.91, 11.474, 12.865], [-9.286, 7.051, 12.936], [-0.121, 7.042, 12.888], [-3.47, 2.629, 12.926], [-3.432, 4.983, 13.115], [-4.632, 9.406, 13.135], [-8.023, 4.985, 13.102], [1.141, 5.002, 13.104], [-0.117, 9.391, 13.119], [-5.744, 5.509, 14.396], [-6.968, 9.994, 14.333], [0.057, 1.079, 14.37], [-1.161, 5.525, 14.369], [-2.365, 9.949, 14.433], [-5.725, 7.856, 14.341], [-6.965, 12.266, 14.457], [0.103, 3.439, 14.37], [-1.138, 7.781, 14.441], [-4.496, 3.394, 14.515], [-3.477, 7.364, 14.863], [-6.837, 2.92, 14.812], [-8.067, 7.477, 14.908], [1.117, 7.419, 14.791], [-2.217, 2.907, 14.86], [-5.845, 7.678, 16.82], [-8.543, 10.046, 16.808], [-10.016, 13.832, 16.759], [-4.262, 10.883, 17.485], [-5.925, 13.824, 16.382], [-13.906, 9.324, 16.417], [-12.9, 12.89, 17.279], [-6.771, 10.606, 19.292], [-7.547, 13.551, 19.327], [-12.903, 17.04, 19.243], [-4.6, 14.785, 19.401], [-10.447, 7.655, 16.902], [-3.136, 5.38, 21.978], [-6.249, 8.327, 21.978], [-9.362, 11.273, 21.978], [-2.071, 9.8, 21.978], [-5.184, 12.746, 21.978], [-8.297, 15.693, 21.978], [-3.819, 7.836, 23.59], [-6.932, 10.782, 23.59], [-10.044, 13.728, 23.59], [-2.754, 12.255, 23.59], [-5.867, 15.202, 23.59], [-11.109, 9.309, 23.59], [-11.792, 11.764, 25.989], [-4.501, 10.291, 25.989], [-7.614, 13.237, 25.989], [-10.727, 16.184, 25.989], [-3.437, 14.71, 25.989], [-8.679, 8.818, 25.989], [-3.136, 5.38, 27.602], [-6.249, 8.327, 27.602], [-9.362, 11.273, 27.602], [-2.071, 9.8, 27.602], [-5.184, 12.746, 27.602], [-8.297, 15.693, 27.602]]}, "work_of_adhesion_is_capped": "The calculated work to part is larger than the metal's own work of cohesion, so the work of adhesion is the latter. The work to part is the interface's, and a margin of under about 0.1 J/m² doesn't settle which would break first.", "notes_on_the_results": {"warnings": ["The first layer's atoms have moved sideways against one another by 1.2 Å in rms, so that layer has turned or rearranged under the rest of the film, and the results are for that structure. In PET-MAD this placing takes 1.64 J/m² to part, against a median of 1.46 for all 16.", "Relaxed from where they part, the two sides would give 2.46 J/m². The work to part is less, since a side lies lower when it's relaxed as it was first made.", "In every placing that PET-MAD tried, some atom left its layer, so this interface is not abrupt."]}, "run_times": ["search of a film's placings with PET-MAD (126 atoms): 208 s on 16 vCPUs (AMD EPYC).", "r²SCAN+rVV10 relaxation of a slab, 6 runs (36 to 126 atoms): 57 to 678 s each on 16 vCPUs (AMD EPYC, Intel Xeon)."]}